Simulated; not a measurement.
{"formula": "YNi2IrB", "space_group": "P4/mmm", "property": "relaxed structure and formation energy", "method": {"name": "r²SCAN", "program": "dft", "known_error": "On magnetic metals in our tests, it missed measured formation enthalpies by 0.08 eV per atom and volumes by 2% on average. Its competing phases and elements may have used any of our builds. Put on one zero, their energies agreed within 0.13 meV per atom in nine of ten, but about one magnetic run in fifty ended in another state."}, "notes": ["A learned potential took the relaxation's first steps, and DFT finished it. No distortion of lower symmetry was looked for, except any that an order of spins or orbitals brings, so the crystal may be unstable against one.", "The values with spin–orbit coupling rest on a further run, with no atom moved and the spins started along c. All the others leave it out.", "The hull is built from a list of measured and predicted phases of these elements, in the same method. Most of those were relaxed by a learned potential and then loosely by DFT, which in a few left the potential's cell as it was.", "In our tests the cohesive energies of 22 transition metals missed by 0.4 eV per atom on average, and a compound carries its elements' errors in proportion.", "The states at the Fermi level are averaged over about 0.1 eV.", "Our list of phases has no other structure of this formula, so none was compared."], "caution": "Some of these results are doubtful; see the notes after them.", "values": {"formation_energy_eV_per_atom": -0.524, "energy_above_hull_meV_per_atom": 95, "cohesive_energy_eV_per_atom": 5.87, "band_gap_eV": 0.0, "states_at_fermi_level_per_eV_per_atom": 0.32, "unenhanced_sommerfeld_coefficient_mJ_per_K2_per_mol_of_atoms": 0.74, "density_g_per_cm3": 10.02, "volume_Å3_per_atom": 13.57, "magnetic_order": "antiferromagnetic", "kind_of_order_is_decided_in_this_method": true, "net_moment_μB_per_formula_unit": 0.0, "formation_energy_with_spin_orbit_eV_per_atom": -0.515, "band_gap_with_spin_orbit_eV": 0.0, "states_at_fermi_level_with_spin_orbit_per_eV_per_atom": 0.32, "dimensions_of_bonding": 3, "is_polar": false, "nearest_neighbours_Å": {"Ni–B": 2.03, "Ir–B": 2.06, "Y–Ir": 2.87}, "neighbours": {"Y": "4 Ir at 2.87 Å and 8 Ni at 2.89 Å [cuboctahedron]", "Ni": "2 B at 2.03 Å (180° apart), 4 Ni at 2.87 Å, 4 Y at 2.89 Å and 4 Ir at 2.89 Å", "Ir": "2 B at 2.06 Å (180° apart), 4 Y at 2.87 Å and 8 Ni at 2.89 Å", "B": "4 Ni at 2.03 Å and 2 Ir at 2.06 Å [BNi₄Ir₂ octahedron]"}, "lowest_mixture_of_other_formulas": [{"formula": "YNi4B", "space_group": "P6/mmm", "share_of_atoms": 0.6, "formation_energy_eV_per_atom": -0.464, "structure_is_from": "the Materials Project"}, {"formula": "YIr2B2", "space_group": "Fddd", "share_of_atoms": 0.25, "formation_energy_eV_per_atom": -0.841, "structure_is_from": "the Materials Project"}, {"formula": "YIr2", "space_group": "Fd-3m", "share_of_atoms": 0.15, "formation_energy_eV_per_atom": -0.872, "structure_is_from": "the Materials Project"}], "energy_above_that_mixture_meV_per_atom": 95}, "structure": {"cell": {"a": 4.06, "c": 4.114}, "sites": [["Y", "1a", 0, 0, 0], ["Ni", "2e", 0, 0.5, 0.5], ["Ir", "1c", 0.5, 0.5, 0], ["B", "1d", 0.5, 0.5, 0.5]], "relaxed_in": "r²SCAN", "before_relaxation": {"source": "a calculated one from the Alexandria database", "space_group": "P4/mmm", "cell": {"a": 4.083, "c": 4.155}, "sites": [["Y", "1a", 0, 0, 0], ["Ni", "2e", 0, 0.5, 0.5], ["Ir", "1c", 0.5, 0.5, 0], ["B", "1d", 0.5, 0.5, 0.5]]}}, "notes_on_the_results": {"notes": ["The formation energy is relative to hcp Y (ferromagnetic in r²SCAN, unlike the real metal; the moments lower that metal by about 40 meV per Y atom), ferromagnetic fcc Ni, fcc Ir and α-rhombohedral B.", "Only some starts reach its moments, and DFT often gives such a metal moments that the real one lacks, so this one's may not be real."]}, "run_times": {"relaxation_and_ground_state": ["The learned potential PET-OMat, first guess at the structure, which DFT may not use (5 atoms): 9 s on 4 vCPUs (AMD EPYC).", "r²SCAN single point, 13 runs: from 5 s (5 atoms, 432 k-points, light settings) to 37 s (5 atoms, 1,296 k-points, spin-polarised) on 4 vCPUs (Intel Xeon), summing to 3.3 min.", "r²SCAN relaxation, 4 runs (5 atoms, 588 k-points, spin-polarised, 5 steps): 26 to 36 s each on 4 vCPUs (Intel Xeon), summing to 1.9 min.", "r²SCAN relaxation (5 atoms, 1,296 k-points, spin-polarised, 5 steps): 18 s on 16 vCPUs (Intel Xeon).", "r²SCAN single point with band energies (5 atoms, 1,296 k-points, bands at 506 k-points, spin-polarised): 8 s on 16 vCPUs (AMD EPYC).", "r²SCAN single point with density of states (5 atoms, 250 k-points, 2,000-point k-mesh for the density of states, spin-polarised): 20 s on 4 vCPUs (Intel Xeon).", "r²SCAN+SOC single point with density of states (5 atoms, 250 k-points, 2,000-point k-mesh for the density of states): 10 s on 16 vCPUs (AMD EPYC).", "Together these used 33 vCPU-minutes."]}}